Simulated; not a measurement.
{"formula": "V2CrAl", "space_group": "P4/mmm", "property": "orbital make-up of the electronic states", "method": {"name": "r²SCAN, with Löwdin's projections of the states", "program": "our DFT code", "known_error": "In our tests on 61 crystals, our DFT code and VASP agreed within 0.05 eV on a centre and 1 point on a share nine times in ten, but another choice of orbitals often changes a share by 10 to 60% of itself, and typically moves a centre by 0.1 eV, or by 0.3 for an early metal's d and 0.7 for a metal's p."}, "notes": ["Our DFT code projects the states on free atoms' orbitals, made orthogonal by Löwdin's method, and our own script averages over energy, so counts and shares are approximate.", "A shell's centre is the mean energy of the middle 80% of its filled states, over all its element's atoms, and its marks are the means around their 10% and 90% points. Its count includes its share of the bonds, so a formally empty shell has one too.", "Energies are from the Fermi level, and states are counted down to −17 eV. A shell may have gaps between its marks, so its centre is a mean and needn't be a level. Weight in a distant band can pull a mark far out, and the centre too.", "Densities of states are of both spins, and are converged to about 5%, except beside narrow peaks and in dips. Those at the Fermi level are averaged over about 0.1 eV, so beside a steep edge they take in its tail.", "The rest of the states lies in shells that aren't named, such as most elements' outer s, or in no orbital, as between the atoms. Most metals' empty p shells aren't projected on, so their neighbours' counts and shares take in part of that weight.", "The remaining notes are on the crystal's structure and ground state.", "r²SCAN puts the magnetic metals Cr, Fe and Co too low in energy beside many of their compounds, so one that has been made can seem unstable, most of all where that element is among its competing phases.", "r²SCAN can give a metal moments that are too large, or that the real one lacks, and can choose the wrong order.", "r²SCAN's large moments on V made several metals' volumes over 5% too large in our tests."], "structure": {"cell": {"a": 3.085, "c": 5.811}, "sites": [["V", "2g", 0, 0, 0.2311], ["Cr", "1c", 0.5, 0.5, 0], ["Al", "1d", 0.5, 0.5, 0.5]], "relaxed_in": "r²SCAN", "starting_structure": "a calculated one from the Alexandria database"}, "values": {"filled_shells": {"V 3d": {"electrons_per_atom": 3.9, "centre_eV": -1.81, "lower_mark_eV": -3.6, "upper_mark_eV": -0.4}, "Cr 3d": {"electrons_per_atom": 5.2, "centre_eV": -1.91, "lower_mark_eV": -3.2, "upper_mark_eV": -0.9}, "Al 3p": {"electrons_per_atom": 2.5, "centre_eV": -3.12, "lower_mark_eV": -6.3, "upper_mark_eV": -1.0}}, "states_at_the_fermi_level_per_eV_per_atom": 0.44, "mean_states_per_eV_per_atom_in_ranges_from_the_fermi_level": {"−1.5 to 0 eV": 0.96, "−0.3 to 0 eV": 0.69, "0 to 0.3 eV": 0.58, "0 to 1.5 eV": 0.81}, "shares_at_the_fermi_level_percent": {"V 3d": 75, "Cr 3d": 13, "Al 3p": 2, "the rest": 10}, "states_at_the_fermi_level_per_eV_per_atom_of_its_element": {"V 3d": 0.66, "Cr 3d": 0.23, "Al 3p": 0.04}}, "ground_state": {"method": "r²SCAN", "program": "our DFT code", "energy_above_hull_meV_per_atom": 102, "magnetic_order": "antiferromagnetic"}, "notes_on_the_results": {"notes": ["Within 1.5 eV of the Fermi level the density of states, per eV and atom and averaged over about 0.1 eV, is highest (1.76) at the lower end of that range. Within 1.5 eV of the Fermi level it is lowest (0.43) at +0.05 eV."]}, "run_times": {"this_property": ["Our DFT code, r²SCAN single point with density of states (8 atoms, 432 k-points, 2,646-point k-mesh for the density of states, spin-polarised): 17 s on 16 vCPUs (AMD EPYC)."]}}